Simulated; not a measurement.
{"material": "amorphous SiO₂/largely crystalline HfO₂ with an oxide layer of 75% La and 25% Rb", "family": "dipole layers between amorphous silica and largely crystalline hafnia", "design": {"dopant": "Rb", "codopant": "La", "share": 75}, "added_cations_1e14_per_cm2": {"La": 5.44, "Rb": 1.81}, "method": "Learned potentials made this structure. NEP89 quenched the two films, and PET-MAD relaxed them, and then, with every mass set to 25 u, melted the middle of the stack at 5000 K, held it at 3200 K for 4.5 ps, cooled it to 1400 K in 9 ps and then to 100 K, and relaxed it. r²SCAN at 500 eV (PAW, Γ point, dipole correction) then relaxed it for up to 12 steps, towards 0.12 eV/Å. Atoms tagged 0 stayed where the potentials put them, and those tagged 2 moved as one body. The undoped stacks' and crystalline oxides' values were calculated beforehand in the DFT code, with the same PAW files. A threshold shift is the vacuum step of a blank, which is the same stack with a layer of HfO₂, less this stack's.", "check_against_measurements": "This method missed its check: for six elements, differences between mean shifts were 0.32 V off, where 0.25 was allowed and predicting no change gives 0.44. That supports a large change's direction, and not its size. The other quantities are unchecked. No measured shift was compared for Rb.", "limits": "There is no silicon channel, gate metal or fixed charge, and the layer was put at the interface by hand. The potentials have no explicit long-range electrostatics. PET-MAD's energies favour large dipoles more than r²SCAN's do, so it probably exaggerates differences between layers. The slab's free faces can set its gap. The melt's height is fixed by an assumed volume for each oxide, which the added thickness mostly repeats.", "note": "This is one small glass. Its step scatters from glass to glass by 0.6 to 1.2 V, depending on the layer, so only the mean of many is a prediction. A state's shares are as the DFT code divides it among the atoms, and another division would give other shares.", "zero_of_the_shifts": "The blank only adds HfO₂ to HfO₂, which should shift nothing, yet its vacuum step lies 0.26 ± 0.05 V from that of the stack with no layer, for an unknown cause. So the zero of these shifts is unsure by about that much, and those from the blank were mostly more negative than the measured ones.", "threshold_shift_of_all_cells_V": {"mean": -1.153, "standard_error": 0.085, "cells": 126, "mean_from_the_stack_with_no_layer": -0.885}, "r2SCAN": {"vacuum_step_hafnia_less_silica_eV": -0.276, "slab_gap_eV": 3.402, "highest_filled_state_shares": {"O": 0.93, "Si": 0.0, "Hf": 0.03, "Rb": 0.01, "La": 0.03}, "lowest_empty_state_shares": {"O": 0.22, "Si": 0.02, "Hf": 0.01, "Rb": 0.09, "La": 0.68}, "threshold_shift_V": -1.648, "largest_force_left_eV_per_angstrom": 0.366, "dopants": {"La": {"effective_coordination_number": 4.84, "oxygen_bond_angstrom": 2.398, "share_of_its_oxygens_on_Si": 0.4, "share_of_its_oxygens_on_Hf": 0.56}, "Rb": {"effective_coordination_number": 5.31, "oxygen_bond_angstrom": 2.857, "share_of_its_oxygens_on_Si": 0.27, "share_of_its_oxygens_on_Hf": 0.73}}, "Si_O_Si_bridges": 46, "oxygens_on_one_Si": 5, "O_O_bonds": 0}, "structure_from_the_learned_potentials": {"cell_angstrom": [10.5, 10.5, 30.0], "elements": "O O O O O Si O Si O O O O Si O Si O Si O Si O O O O Si O Si Si Si O Si O O O Si O Si Si O Si Si O O Si O O Si O Si O O O O O O O Si Si O O O O Si O O O O O O Si O O Si O O O O Hf O Hf Hf Hf Hf O O O O O O O Hf O O O O O O Hf O Hf Hf O O O O O O Hf O O O O Hf O Hf O O O Hf O Hf O O O O Hf O O O O O Hf Hf Hf O O Hf Hf O O Hf O Hf Hf Hf O Rb La Rb O O O O O O La La La La O O O La", "tags": "111010001010100110011111111010010001111111010010001100111010000001000010112111222221212221211121221211112122112121212222221122122212111112112112111111111111111111", "positions_angstrom": [[3.827, 1.955, 10.529], [2.556, 7.681, 10.106], [7.021, 3.8, 11.378], [7.817, 4.798, 8.254], [0.046, 9.406, 14.361], [1.522, 1.25, 6.503], [5.402, 3.393, 7.997], [4.64, 0.647, 6.634], [5.47, 2.663, 14.969], [2.52, 8.545, 5.683], [4.118, 4.751, 10.031], [1.077, 5.396, 6.983], [4.352, 0.611, 9.719], [9.558, 6.74, 8.215], [8.636, 4.002, 7.097], [9.711, 0.86, 9.627], [2.079, 7.126, 11.536], [3.071, 0.876, 6.389], [10.462, 2.067, 8.856], [3.744, 1.396, 13.261], [1.704, 8.338, 12.543], [7.337, 6.443, 10.019], [4.328, 3.788, 12.43], [9.87, 5.806, 12.011], [10.075, 9.632, 11.713], [0.141, 8.682, 12.95], [6.546, 0.03, 11.907], [1.106, 8.886, 6.4], [6.738, 9.089, 12.474], [4.436, 5.568, 6.002], [0.708, 10.421, 5.94], [0.483, 3.038, 10.086], [4.964, 9.688, 6.0], [10.241, 6.297, 6.795], [1.336, 2.779, 5.897], [5.049, 1.236, 14.296], [4.326, 5.178, 11.569], [7.884, 0.655, 11.3], [3.48, 2.439, 12.044], [9.462, 0.524, 11.196], [0.868, 6.117, 11.338], [9.352, 5.235, 10.482], [2.011, 4.146, 6.53], [8.144, 5.719, 12.574], [1.316, 8.785, 8.027], [4.153, 4.334, 8.481], [10.068, 1.725, 12.159], [5.995, 3.208, 6.472], [0.04, 7.7, 6.017], [4.352, 5.691, 7.622], [5.723, 5.925, 11.909], [9.86, 7.243, 12.91], [7.597, 3.036, 6.366], [9.241, 5.176, 6.128], [3.02, 10.196, 9.615], [0.413, 3.054, 11.699], [7.173, 5.398, 11.275], [9.753, 3.099, 7.838], [3.266, 6.217, 12.151], [5.626, 4.54, 5.607], [3.855, 8.33, 7.922], [4.02, 8.399, 6.292], [4.667, 7.1, 5.556], [5.421, 1.825, 5.868], [1.115, 1.322, 8.048], [5.429, 0.01, 10.742], [2.792, 3.655, 7.883], [5.012, 0.698, 8.218], [2.661, 8.774, 8.944], [3.067, 4.83, 5.488], [1.929, 2.855, 12.228], [8.626, 5.834, 9.183], [2.585, 6.638, 16.998], [9.314, 2.86, 20.51], [2.282, 1.891, 24.511], [3.735, 7.743, 19.413], [4.225, 9.46, 20.409], [5.82, 0.209, 20.786], [7.532, 8.288, 24.084], [2.28, 5.702, 22.989], [0.531, 8.289, 24.087], [0.532, 3.038, 24.086], [7.532, 6.815, 22.696], [9.261, 0.224, 20.833], [0.531, 9.54, 22.502], [7.718, 0.03, 18.708], [0.532, 1.567, 22.696], [5.782, 7.143, 24.51], [0.532, 4.29, 22.504], [5.688, 6.704, 19.4], [9.279, 9.582, 24.458], [0.654, 2.422, 18.707], [2.33, 5.346, 20.818], [3.675, 2.505, 18.504], [9.28, 1.891, 24.51], [7.099, 5.354, 15.406], [4.032, 8.288, 24.087], [7.53, 1.566, 22.696], [7.54, 6.706, 16.894], [5.781, 5.702, 22.988], [9.232, 5.382, 20.872], [2.279, 10.371, 20.586], [5.811, 5.374, 20.882], [0.21, 10.325, 18.717], [2.281, 7.142, 24.512], [9.221, 8.186, 20.7], [5.78, 0.453, 22.986], [9.281, 7.141, 24.512], [5.78, 2.917, 20.26], [0.511, 5.182, 18.908], [4.029, 4.288, 22.505], [0.36, 9.392, 20.438], [7.531, 9.539, 22.5], [2.271, 6.349, 18.959], [4.029, 9.538, 22.503], [7.772, 2.788, 18.545], [2.279, 9.583, 24.46], [2.28, 0.453, 22.987], [0.532, 6.816, 22.697], [9.281, 0.453, 22.985], [5.781, 1.892, 24.511], [5.78, 4.334, 24.462], [7.526, 7.824, 18.882], [7.533, 5.419, 18.783], [7.531, 3.038, 24.087], [4.031, 1.566, 22.697], [4.183, 10.3, 18.595], [4.031, 6.815, 22.7], [7.529, 4.289, 22.503], [2.278, 4.333, 24.463], [7.563, 3.978, 20.267], [9.282, 5.702, 22.988], [7.537, 9.372, 20.342], [2.153, 0.13, 16.952], [4.101, 5.188, 18.809], [0.617, 3.797, 20.407], [3.968, 3.812, 20.339], [9.281, 4.331, 24.46], [0.844, 7.713, 19.433], [9.281, 1.439, 18.872], [5.782, 9.584, 24.46], [2.238, 1.095, 18.684], [9.418, 6.682, 19.346], [4.031, 3.038, 24.088], [5.836, 8.205, 20.719], [1.262, 1.362, 14.711], [6.515, 7.466, 13.889], [10.016, 4.083, 16.648], [6.263, 1.118, 13.143], [5.541, 6.942, 17.363], [9.37, 1.188, 16.787], [4.51, 7.126, 14.935], [10.236, 4.245, 12.619], [2.304, 2.72, 20.688], [9.649, 9.502, 16.554], [7.224, 3.504, 13.615], [5.845, 1.528, 18.352], [3.698, 8.886, 16.601], [7.668, 8.306, 15.764], [4.866, 0.011, 15.283], [9.493, 6.906, 17.308], [4.311, 5.357, 16.195]]}, "structure_after_r2SCAN": {"cell_angstrom": [10.5, 10.5, 30.0], "elements": "O O O O O Si O Si O O O O Si O Si O Si O Si O O O O Si O Si Si Si O Si O O O Si O Si Si O Si Si O O Si O O Si O Si O O O O O O O Si Si O O O O Si O O O O O O Si O O Si O O O O Hf O Hf Hf Hf Hf O O O O O O O Hf O O O O O O Hf O Hf Hf O O O O O O Hf O O O O Hf O Hf O O O Hf O Hf O O O O Hf O O O O O Hf Hf Hf O O Hf Hf O O Hf O Hf Hf Hf O Rb La Rb O O O O O O La La La La O O O La", "tags": "111010001010100110011111111010010001111111010010001100111010000001000010112111222221212221211121221211112122112121212222221122122212111112112112111111111111111111", "positions_angstrom": [[3.888, 1.882, 10.572], [2.471, 7.617, 10.031], [7.174, 3.46, 11.17], [7.817, 4.798, 8.254], [-0.127, 9.2, 14.091], [1.522, 1.25, 6.503], [5.402, 3.393, 7.997], [4.64, 0.647, 6.634], [5.773, 2.39, 14.782], [2.52, 8.545, 5.683], [4.15, 4.688, 10.043], [1.077, 5.396, 6.983], [4.342, 0.551, 9.715], [9.558, 6.74, 8.215], [8.636, 4.002, 7.097], [9.603, 0.861, 9.476], [2.17, 7.018, 11.494], [3.071, 0.876, 6.389], [10.462, 2.067, 8.856], [3.932, 1.212, 13.265], [1.688, 8.216, 12.461], [7.354, 6.259, 10.125], [3.942, 3.728, 12.47], [10.006, 5.58, 11.868], [10.169, 9.515, 11.409], [0.095, 8.546, 12.678], [6.498, -0.374, 11.773], [1.106, 8.886, 6.4], [6.597, 8.656, 12.297], [4.436, 5.568, 6.002], [0.708, 10.421, 5.94], [0.555, 2.899, 10.123], [4.964, 9.688, 6.0], [10.241, 6.297, 6.795], [1.336, 2.779, 5.897], [5.287, 0.938, 14.226], [4.312, 5.058, 11.609], [7.798, 0.161, 11.009], [3.437, 2.222, 12.1], [9.362, 0.34, 10.98], [1.13, 5.808, 11.507], [9.592, 5.217, 10.304], [2.011, 4.146, 6.53], [8.291, 5.338, 12.446], [1.316, 8.785, 8.027], [4.153, 4.334, 8.481], [9.785, 1.573, 12.033], [5.995, 3.208, 6.472], [0.04, 7.7, 6.017], [4.352, 5.691, 7.622], [5.822, 5.462, 12.022], [9.786, 7.125, 12.508], [7.597, 3.036, 6.366], [9.241, 5.176, 6.128], [2.968, 10.205, 9.587], [0.402, 2.744, 11.714], [7.201, 5.056, 11.241], [9.753, 3.099, 7.838], [3.528, 6.367, 12.051], [5.626, 4.54, 5.607], [3.855, 8.33, 7.922], [4.02, 8.399, 6.292], [4.667, 7.1, 5.556], [5.421, 1.825, 5.868], [1.115, 1.322, 8.048], [5.311, -0.235, 10.697], [2.792, 3.655, 7.883], [5.012, 0.698, 8.218], [2.661, 8.774, 8.944], [3.067, 4.83, 5.488], [1.82, 2.23, 12.299], [8.626, 5.834, 9.183], [3.046, 5.695, 16.76], [9.786, 1.762, 20.343], [2.776, 0.7, 24.301], [4.189, 6.643, 19.228], [4.706, 8.333, 20.224], [6.307, -0.943, 20.592], [8.026, 7.098, 23.874], [2.774, 4.512, 22.779], [1.025, 7.099, 23.877], [1.026, 1.848, 23.876], [8.026, 5.625, 22.486], [9.731, -0.914, 20.65], [1.025, 8.35, 22.292], [8.191, -1.036, 18.528], [1.026, 0.377, 22.487], [6.276, 5.953, 24.3], [1.026, 3.1, 22.294], [6.159, 5.585, 19.191], [9.773, 8.392, 24.248], [1.115, 1.371, 18.518], [2.816, 4.19, 20.563], [4.142, 1.433, 18.302], [9.774, 0.7, 24.3], [7.536, 4.634, 15.141], [4.526, 7.098, 23.878], [8.024, 0.375, 22.486], [8.022, 5.881, 16.707], [6.275, 4.512, 22.778], [9.746, 4.257, 20.644], [2.764, 9.255, 20.429], [6.284, 4.23, 20.657], [0.7, 9.293, 18.589], [2.775, 5.951, 24.303], [9.71, 7.062, 20.474], [6.274, -0.738, 22.776], [9.775, 5.951, 24.302], [6.251, 1.801, 20.023], [0.989, 4.102, 18.655], [4.523, 3.098, 22.295], [0.848, 8.26, 20.247], [8.025, 8.349, 22.291], [2.758, 5.256, 18.698], [4.523, 8.348, 22.293], [8.252, 1.733, 18.345], [2.773, 8.393, 24.251], [2.774, -0.737, 22.777], [1.026, 5.626, 22.488], [9.775, -0.737, 22.775], [6.275, 0.702, 24.301], [6.274, 3.144, 24.253], [8.006, 6.763, 18.68], [8.009, 4.364, 18.574], [8.025, 1.847, 23.877], [4.525, 0.376, 22.488], [4.608, 9.258, 18.429], [4.525, 5.624, 22.49], [8.023, 3.099, 22.294], [2.772, 3.143, 24.254], [8.024, 2.893, 20.055], [9.775, 4.512, 22.778], [8.012, 8.259, 20.145], [2.502, -0.95, 16.787], [4.594, 4.111, 18.539], [1.097, 2.714, 20.181], [4.442, 2.696, 20.082], [9.775, 3.141, 24.25], [1.345, 6.613, 19.224], [9.74, 0.368, 18.773], [6.276, 8.393, 24.25], [2.698, 0.048, 18.585], [9.911, 5.58, 19.13], [4.525, 1.847, 23.878], [6.314, 7.066, 20.508], [1.674, 0.654, 14.831], [6.965, 7.081, 13.777], [10.196, 3.021, 16.536], [6.422, 0.722, 13.019], [6.014, 5.994, 17.179], [9.859, 0.215, 16.693], [5.006, 6.52, 14.757], [10.319, 4.011, 12.55], [2.779, 1.565, 20.443], [10.226, 8.623, 16.394], [7.72, 3.004, 13.401], [6.315, 0.444, 18.101], [4.112, 7.962, 16.476], [8.123, 7.555, 15.709], [5.142, -0.249, 15.264], [9.969, 5.896, 17.086], [4.86, 4.526, 15.863]]}, "run_times": ["melt and quench of 2 cells with the learned potential PET-MAD, 64 runs (162 atoms): 1,971 to 5,144 s each on 4 vCPUs (AMD EPYC, Intel Xeon).", "r²SCAN relaxation, 126 runs (162 atoms): 99 to 1,410 s each on 16 vCPUs (AMD EPYC, Intel Xeon).", "HSE06 single point, 4 runs (162 atoms): 381 to 1,614 s each on 16 vCPUs (AMD EPYC, Intel Xeon)."]}